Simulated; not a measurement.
{"formula": "BaAg4As3", "space_group": "P4/mmm", "property": "plasma frequency and Fermi velocity", "method": {"name": "r²SCAN", "program": "The DFT code and BoltzTraP2 26.3.1", "known_error": "In our tests on 28 metals, its plasma frequencies missed the measured ones by 13% in the median and were mostly too high, most of all in the magnets Fe and FeSn, at 1.7 and 2.6 times the measured."}, "notes": ["BoltzTraP2 interpolated the bands from 288 irreducible k-points. The sums over the Fermi surface are at 300 K, without spin–orbit coupling. The plasma frequency is Drude's, unscreened. All electrons are taken to have one mean free path λ, which isn't calculated. Correlations that make electrons heavier are left out."], "structure": {"cell": {"a": 4.587, "c": 8.46}, "sites": [["Ba", "1a", 0, 0, 0], ["Ag", "4i", 0, 0.5, 0.3262], ["As", "1b", 0, 0, 0.5], ["As", "2h", 0.5, 0.5, 0.1467]], "relaxed_in": "r²SCAN", "starting_structure": "a calculated one from the Alexandria database"}, "values": {"plasma_frequency_eV": 3.48, "rms_fermi_velocity_1e5_m_per_s": 6.27, "resistivity_times_mean_free_path_1e-16_ohm_m2": 26.5, "lowest_plasma_frequency_eV": 3.41, "highest_plasma_frequency_eV": 3.61, "resistivity_times_mean_free_path_along_best_axis_1e-16_ohm_m2": 23.5, "resistivity_times_mean_free_path_along_worst_axis_1e-16_ohm_m2": 28.3}, "ground_state": {"method": "r²SCAN", "program": "dft", "energy_above_hull_meV_per_atom": 57, "magnetic_order": "none"}, "notes_on_the_results": {"notes": ["The plasma frequency is 3.41 eV in the ab plane and 3.61 along c, with a root mean square of 3.48. On their own k-mesh, these sums have 0.26 states per eV and atom at the Fermi level.", "The resistivity times λ is 28.3 × 10⁻¹⁶ Ω m² in the ab plane and 23.5 along c, with a harmonic mean of 26.5."]}, "run_times": {"this_property": ["r²SCAN single point with band energies, 2 runs (8 atoms, 294 k-points): 17 s (bands at 50 k-points) and 27 s (bands at 126 k-points) on 4 vCPUs (AMD EPYC).", "r²SCAN single point with band energies, 3 runs (8 atoms, 294 k-points): from 11 s to 12 s (both of those: bands at 320 k-points) on 16 vCPUs (AMD EPYC), summing to 35 s.", "BoltzTraP2, band interpolation and Boltzmann transport, 3 runs (8 atoms, 4 bands): from 3 s (50 irreducible k-points) to 4 s (288 irreducible k-points) on 4 vCPUs (AMD EPYC), summing to 10 s.", "Together these used 13 vCPU-minutes."]}}